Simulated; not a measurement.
{"formula": "In7GaO12", "space_group": "C2/c", "property": "refractive index and optical absorption", "method": {"name": "r²SCAN by independent particles, moved to HSE06's gap, without excitons, local fields, phonons or spin–orbit coupling", "program": "dft", "known_error": "In our tests on 54 crystals with direct gaps over 1.2 eV, it missed the refractive index measured below the gap by 3% on average, while Abbe numbers were about a quarter too high, and absorption near the edge was often only half the measured."}, "notes": ["The onsets share the error of HSE06's gap. In our tests on 31 oxides and halides of Zn, Cd, Ga, In, Ge, Sn or Sb, HSE06's gap was nearly always narrower than the measured one, by 0.55 eV on average.", "The remaining notes are on the crystal's structure and ground state.", "The gap of an oxide of Zn, Cd, In or tetravalent Sn in r²SCAN is often half the real one."], "structure": {"cell": {"a": 14.171, "b": 10.045, "c": 10.043, "beta": 134.84}, "sites": [["In", "4a", 0, 0, 0], ["In", "4e", 0, 0.2204, 0.25], ["In", "4e", 0, 0.7093, 0.25], ["In", "8f", 0.2148, 0.2512, 0.7178], ["In", "8f", 0.2446, 0.4973, 0.5299], ["Ga", "4b", 0, 0.5, 0], ["O", "8f", 0.0841, 0.3729, 0.4545], ["O", "8f", 0.098, 0.1341, 0.7419], ["O", "8f", 0.1269, 0.3665, 0.0392], ["O", "8f", 0.1336, 0.4155, 0.7617], ["O", "8f", 0.1346, 0.1396, 0.2293], ["O", "8f", 0.1398, 0.0983, 0.5065]], "relaxed_in": "r²SCAN", "starting_structure": "an ordered model of a disordered alloy, made by putting other elements into a structure from the Materials Project or the Crystallography Open Database and relaxing it with the learned potential PET-OMat"}, "values": {"refractive_index_at_long_wavelengths": 1.99, "electronic_permittivity": 3.94, "refractive_index_at_589_nm": 2.04, "birefringence_at_long_wavelengths": 0.001, "birefringence_at_589_nm": 0.002, "abbe_number": null, "onset_of_direct_absorption_at_1_per_μm_eV": 3.41, "onset_above_band_gap_eV": 0.75, "onset_of_direct_absorption_at_10_per_μm_eV": 3.95, "direct_absorption_at_589_nm_per_μm": 0, "efficiency_of_an_ideal_solar_cell_0.5_μm_thick_by_direct_absorption_percent": 2.1}, "ground_state": {"method": "r²SCAN", "program": "dft", "energy_above_hull_meV_per_atom": 19, "magnetic_order": "none"}, "notes_on_the_results": {"notes": ["Every transition is moved up by 0.96 eV, which makes the least direct gap 2.69 eV, as in HSE06. The band gap in HSE06 is 2.66 eV, and without phonons nothing is absorbed between the two.", "The transition across r²SCAN's least direct gap, at Γ, is forbidden or nearly so: its Kane energy 2|p|²/m is under 0.01 eV. The first transition at that point whose mean Kane energy is 1 eV or more lies 0.75 eV higher.", "Direct absorption that is under 1 per μm, but can still matter in a thick piece, begins at the least direct gap of 2.69 eV.", "The polarisations' onsets lie close together: their spread, from where one reaches 1 per μm to where all do, is 0.05 eV.", "Up to 10 eV, the mean ε₂, smoothed, has peaks of 3.1 at 8.1 eV and 3.8 at 9.6 eV.", "The mean index rises by 0.0497 from 656 to 486 nm, for an Abbe number of 21.0, which doesn't count, since the crystal absorbs at or near those wavelengths.", "Sunlight (AM1.5G) offers 4.4 mA/cm² above the band gap of 2.66 eV, of which a film 500 nm thick on a mirror, with no reflection at its front, absorbs 1.0. With only the radiative loss of a perfect absorber with that gap, a film's efficiency would be 2.1%."]}, "run_times": {"this_property": ["HSE06 single point with band energies (40 atoms, 3×3×3 k-mesh, bands at 7 k-points): 41 s on 32 vCPUs (AMD EPYC).", "r²SCAN single point with independent-particle optics, 2 runs (40 atoms, 32 k-points): 20 s (1 k-point for the optics, 55 empty bands) and 24 min (112 empty bands) on 16 vCPUs (AMD EPYC).", "Together these used 6.7 vCPU-hours."]}}